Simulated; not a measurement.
{"formula": "La5AuGe2", "space_group": "I4/mcm", "property": "a calculation that gave no result", "of": {"calculation": "magnetocrystalline anisotropy", "settings": {"functional": "r2SCAN", "self-consistent": false}}, "method": {"name": "magnetocrystalline anisotropy, for the crystal as relaxed in r²SCAN", "program": "dft"}, "caution": "The crystal's structure or ground state is in some doubt; see the notes after the results.", "structure": {"cell": {"a": 8.581, "c": 12.42}, "sites": [["La", "4c", 0, 0, 0], ["La", "16l", 0.1618, 0.6618, 0.1519], ["Au", "4a", 0, 0, 0.25], ["Ge", "8h", 0.3574, 0.8574, 0]], "relaxed_in": "r²SCAN", "starting_structure": "a calculated one from the Alexandria database"}, "ground_state": {"method": "r²SCAN", "program": "dft", "energy_above_hull_meV_per_atom": 63, "magnetic_order": "ferromagnetic", "kind_of_order_is_decided_in_this_method": false}, "notes_on_the_results": {"notes": ["The anisotropy is not settled, since the spins' response to spin–orbit coupling could not be solved.", "The remaining notes are on the crystal's structure and ground state.", "The crystal's relaxation moved far from the starting structure.", "DFT often gives a metal weak moments that the real one lacks, so this one's may not be real."]}, "run_times": {"this_calculation": ["r²SCAN single point with force-theorem magnetic anisotropy, stopped by an error (16 atoms, 5×5×5 k-mesh, spin-polarised): 3.1 min on 16 vCPUs (Intel Xeon)."]}}